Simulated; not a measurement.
{"formula": "PuNi2Si2", "space_group": "I4/mmm", "property": "optical response and colour of a metal", "method": {"name": "r²SCAN", "program": "dft", "known_error": "In our tests on 21 metals, its reflectance near 633 nm missed the measured one by 4 percentage points in the median, but by 19 to 28 in copper, TiN and AuAl₂, and in an earlier test by 38 in VN."}, "notes": ["The spectrum is that of independent particles, without local fields or spin–orbit coupling. The free electrons' damping isn't calculated, but taken as 0.1 eV. The transitions between bands are smeared by 0.1 eV, and their lifetimes, which would smooth peaks and dips, are left out.", "A reflectance is a flat surface's at normal incidence, and the colour is that of its mirror reflection in daylight. They and ε are means over polarisations. The film is free-standing and has that mean ε, and the sunlight is AM1.5G. The sphere is far smaller than the wavelength, and a value for a range is a mean over photon energy.", "These are the figures of the magnetic order that is given, and can change much with that order. The plasma energy and colour can be far off if the moments are false. Correlation, which makes the electrons of a narrow f band heavier, is left out, so the real plasma energies are probably lower. r²SCAN misplaces the f levels of Pu, so the transitions from or to them are unreliable.", "The lowest plasmon is taken as the first energy at which ε₁ rises through zero with an ε₂ under 2, or under 5 if that zero is sharp. The strongest peak of energy loss can lie far higher. Over 8 eV ε₁ often grazes zero, so the plasmon can be many eV wide, and another zero could have counted. Its energy hasn't been tested against measurement.", "The remaining notes are on the crystal's structure and ground state.", "A partly filled 5f shell has several states in r²SCAN, and a calculation can end in one that is up to 0.1 eV per atom above the lowest, with another gap and another ranking of the magnetic orders. In our tests, r²SCAN's volumes for metals with moments on plutonium ran from 6% too small to 10% too large.", "The ground state's moments on plutonium are the spins alone, without the orbital moments that spin–orbit coupling brings. The real moments on plutonium, and their order, may be quite different, and in many such metals they vanish.", "DFT can miss strong correlation in the 5f bands of plutonium, so the real states at the Fermi level may be quite different.", "r²SCAN can give a metal moments that are too large, or that the real one lacks, and can choose the wrong order."], "caution": "The crystal's structure or ground state is in some doubt; see the notes after the results.", "structure": {"cell": {"a": 3.946, "c": 9.631}, "sites": [["Pu", "2a", 0, 0, 0], ["Ni", "4d", 0, 0.5, 0.25], ["Si", "4e", 0, 0, 0.3719]], "relaxed_in": "r²SCAN", "starting_structure": "a calculated one from the Materials Project"}, "values": {"unscreened_plasma_energy_of_free_electrons_eV": 3.76, "polarisation_of_plasmon_and_onset": "across c", "lowest_plasmon_eV": 17.45, "interband_onset_eV": null, "reflectance_percent": {"450 nm": 40, "550 nm": 40, "633 nm": 45, "650 nm": 47}, "permittivity_at_633_nm": {"ε1": -0.14, "ε2": 10}, "interband_ε2": {"0.5 eV": 36, "0.75 eV": 54, "1 eV": 32, "1.25 eV": 28, "1.5 eV": 19, "2 eV": 10, "3 eV": 11, "5 eV": 8.7}, "plasmonic_quality_−ε1/ε2_at_633_nm": 0.01, "colour_CIELAB": {"L*": 70, "a*": 3, "b*": 1, "C*": 3}, "sunlight_absorbed_by_an_opaque_piece_percent": 45, "daylight_through_a_10_nm_film_percent": 38, "width_of_hyperbolic_range_eV": null, "absorption_of_a_small_sphere_in_water_um2_per_um3": {"400 to 700 nm": 19, "700 to 1350 nm": 6.7}, "mean_interband_ε2_from_800_to_2500_nm": 35}, "ground_state": {"method": "r²SCAN", "program": "dft", "energy_above_hull_meV_per_atom": 0, "magnetic_order": "antiferromagnetic"}, "notes_on_the_results": {"notes": ["The free electrons' plasma energy is 3.76 eV (4.1 across c and 3.1 along c). The plasmon is given for light polarised across c, where the crystal conducts best. That polarisation's ε₁ first rises through zero at 1.87 eV, but with an ε₂ of 11 that is too damped to count as a plasmon. The lowest zero that is sharp, or has little loss, is the plasmon at 17.45 eV.", "Up to 8 eV, the mean ε₂ of the transitions between bands has local peaks of 54 at 0.8 eV and 9.3 at 6.4 eV. For light polarised across c, the ε₂ of the transitions between bands is already over 1 at 0.3 eV, the lowest energy that is looked at, so no onset is given. A clear window, in which it stays under 1 just above the plasmon, is looked for only where the plasmon lies under 5 eV.", "At 633 nm, by axis, ε is 1.4 + 11i across c and −3.2 + 7.9i along c. Depending on the polarisation, it reflects 42% across c and 49% along c, a contrast of 7 points.", "The absorption of a small sphere of it in water has no strong, clear peak between 0.5 and 5 eV, but rises to 42 μm² per μm³ by 5 eV. The sphere's plasmon needs ε₁ near −3.5 and a small ε₂.", "From 6.53 eV to 7.18 eV, ε₁ is negative for one polarisation and positive for another, and that is the widest of several such stretches. But to count as hyperbolic it has to be larger in size than ε₂ in both, and no such range is 0.05 eV wide. Within that stretch it comes nearest at 6.88 eV, where ε is −0.96 + 8.2i across c and 1.0 + 8.5i along c.", "The order of its spins splits polarisations that the structure makes alike, so its contrast between polarisations and any hyperbolic range may owe something to that order, and aren't given as values.", "The remaining notes are on the crystal's structure and ground state.", "Learned potentials relaxed some other structures of this formula and put them higher, and DFT didn't calculate them, so one may still be lower."]}, "run_times": {"this_property": ["r²SCAN single point with independent-particle optics (10 atoms, 588 k-points, 90 empty bands, spin-polarised): 18 min on 16 vCPUs (AMD EPYC)."]}}